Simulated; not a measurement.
{"formula": "Sc2SiTe", "space_group": "R-3m", "property": "electron–phonon coupling and superconductivity", "method": {"name": "Harmonic phonons and their coupling to the electrons by linear response in PBEsol, with spin–orbit coupling, and then the isotropic Eliashberg equations, with an assumed μ* of 0.13, the conventional value (arXiv:cond-mat/9604124), which we take at the phonons' root mean square energy", "program": "dft", "known_error": "In our tests on 11 heavy superconductors it gave 0.4 to 3.4 times the measured transition temperatures, and typically 0.8 times."}, "notes": ["The mesh of phonons stands for a supercell 11 Å wide. The electrons' smearing of 0.4 eV, with which the phonons were calculated, can hide a weak charge-density wave. For the sums over the Fermi surface, the phonons and their coupling were interpolated onto a much denser mesh.", "With an eighth of the points on the mesh for the Fermi surface, λ comes out within 1%. The full mesh's density of states is within 3% of the converged one. The phonons' own mesh wasn't refined. At q = (0, 0, 1.5) and q = (0.5, 0, 0.5) in the reciprocal axes of the cell that is given, where a distortion would double the primitive cell, the phonons are merely interpolated, so an instability there could be missed.", "A transition temperature of zero means that none was found down to 0.1 K.", "It's in PBEsol since we don't run r²SCAN's linear response with spin–orbit coupling."], "caution": "Some of these results are doubtful; see the notes after them.", "structure": {"cell": {"a": 3.994, "c": 20.122}, "sites": [["Sc", "6c", 0, 0, 0.2613], ["Si", "3a", 0, 0, 0], ["Te", "3b", 0, 0, 0.5]], "relaxed_in": "r²SCAN", "starting_structure": "a calculated one from the Alexandria database"}, "values": {"electron_phonon_coupling_lambda": 0.13, "lambda_by_the_element_that_moves": {"Sc": 0.06, "Si": 0.04, "Te": 0.03}, "three_lowest_branches_share_of_lambda_percent": 25, "most_strongly_coupled_share_of_the_zone_that_gives_half_of_lambda_percent": 24, "superconducting_temperature_K": 0.0, "superconducting_temperature_at_other_mu_star_K": {"0.10": 0, "0.16": 0}, "superconducting_temperature_anisotropic_K": 0.0, "sommerfeld_coefficient_with_phonon_enhancement_mJ_per_K2_per_mol_of_formula_units": 2.2, "states_of_both_spins_at_fermi_level_per_eV_per_atom": 0.2, "plasma_energy_eV": 2.9, "root_mean_square_fermi_speed_1e6_m_per_s": 0.58, "coupling_weighted_logarithmic_mean_phonon_energy_meV": 21, "coupling_weighted_root_mean_square_phonon_energy_meV": 28, "lambda_times_mean_square_phonon_energy_meV2": 100, "phonon_energy_below_which_half_of_lambda_lies_meV": 26, "highest_phonon_energy_meV": 42}, "ground_state": {"method": "r²SCAN", "program": "dft", "energy_above_hull_meV_per_atom": 45, "magnetic_order": "none"}, "notes_on_the_results": {"notes": ["The values aren't for the structure given, but for the one to which it relaxes again in PBEsol without spin–orbit coupling, where its volume is 4.4% smaller."]}, "run_times": {"this_property": ["PBEsol single point (4 atoms, 108 k-points): 2 s on 4 vCPUs (Intel Xeon 6975P-C).", "PBEsol relaxation, 2 runs (4 atoms): 6 s (500 k-points, 5 steps) and 36 s (2,916 k-points, 4 steps) on 4 vCPUs.", "PBEsol+SOC DFPT electron–phonon coupling with its ground state, Boltzmann resistivity and Eliashberg equations (4 atoms, 432 k-points, 16-point q-mesh, 8,192-point fine k- and q-mesh): 20 min on 60 vCPUs (Intel Xeon).", "Together these used 20 vCPU-hours."]}}